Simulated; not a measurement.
{"formula": "Ag4(SO4)Te", "space_group": "P2_13", "property": "large polarons", "method": {"name": "r²SCAN, by Fröhlich's model and Feynman's solution of it, from the band masses, the Born charges and the vibrations at Γ", "program": "dft", "known_error": "In our tests on six simple semiconductors and halides, the electrons' coupling lay within 20% of the value that follows from measurements in five (listed by Devreese, arXiv:cond-mat/0004497) and was half of it in CuCl (whose measured phonon we took from memory), and holes, edges of d or f bands and compounds of Pb, Bi or Po weren't tested."}, "notes": ["Spin–orbit coupling is left out. Where an edge is made of the levels of Te, other than s levels, it can change that carrier's mass severalfold, and the other values change with the mass.", "Masses are in electron masses, at the polar phonons' energy from each band edge, and α is the Fröhlich coupling. The model leaves out short-range forces, which can trap a carrier whatever its α.", "Here k is in the reciprocal vectors of the cell that is given.", "The remaining notes are on the crystal's structure and ground state.", "r²SCAN puts Cu's and Ag's filled d levels too high, so such a compound's gap is typically 0.8 to 1.5 eV too narrow, and can close."], "caution": "Some of these results are doubtful; see the notes after them.", "structure": {"cell": {"a": 8.741}, "sites": [["Ag", "4a", -0.0093, -0.0093, -0.0093], ["Ag", "12b", 0.0256, 0.0976, 0.2919], ["Te", "4a", 0.6791, 0.6791, 0.6791], ["S", "4a", 0.3737, 0.3737, 0.3737], ["O", "4a", 0.2769, 0.2769, 0.2769], ["O", "12b", 0.0395, 0.5127, 0.7799]], "relaxed_in": "r²SCAN", "starting_structure": "a calculated one from the Materials Project"}, "values": {"electron_frohlich_coupling": 1.06, "electron_polaron_binding_meV": 26, "electron_polaron_mass_m_e": 0.42, "hole_frohlich_coupling": null, "hole_polaron_binding_meV": null, "hole_polaron_mass_m_e": null, "mean_longitudinal_polar_phonon_meV": 24}, "ground_state": {"method": "r²SCAN", "program": "dft", "energy_above_hull_meV_per_atom": 0, "magnetic_order": "none"}, "notes_on_the_results": {"notes": ["ε∞ is 6.35 and ε₀ is 11.5, and 1/ε∞ − 1/ε₀, as a mean over directions, is 0.0708. The longitudinal polar modes that screen most lie between 11 and 131 meV. One mean stands for them only roughly.", "Electrons, at Γ: the conductivity mass is 0.35, and α uses ⟨√m⟩² = 0.34. Summed over the polar modes, α is 1.06, and with a mean phonon of 24 meV the length √(ħ/2mω) is 21.5 Å. The polaron is bound by 26.0 meV, and its mass is 0.42.", "Holes, at a point near k = (0.4, 0, 0.12): the conductivity mass is 4.8, and α uses ⟨√m⟩² = 7.0, over 2 bands. Summed over the polar modes, α is 4.82, and with a mean phonon of 24 meV the length √(ħ/2mω) is 4.7 Å. The polaron is bound by 125 meV, and its mass is 26. With the band's anisotropy, the coupling adds to the polaron's mass, to first order, as α = 6.19 would in a round band. The bands' mixing, which is left out, would make the polaron heavier. By direction and band, the masses run from about 2.0 to 89 or more, so one mass stands for them only roughly. The polaron's mass is unsure, since at so strong a coupling it rises steeply with any error in α, and the carrier may trap itself. None of these numbers for the holes counts as a value, since in some directions their band turns back short of the energy at which its mass is fitted, so that the fitted masses jump from one direction to the next.", "Each band within 0.12 eV of an edge is calculated out to 0.4 Å⁻¹ from it, and interpolated smoothly between the calculated directions. The conductivity mass is from the carriers' mean squared speed in those bands, by Boltzmann's weights. Their kT is set to two fifths of the phonons' energy, so that a parabolic band's current would be carried at that energy.", "For the coupling and the range of masses, a band is taken as a parabola in each direction, which understates α and the polaron's mass where it flattens further out. Where it doesn't reach the phonons' energy, the parabola is fitted where it comes nearest to that, and is rough. In the coupling, a split-off band counts by its Boltzmann factor at 300 K, or is left out if it's over 0.04 eV away and flat in some direction. A polaron's mass is the conductivity mass times the factor that Feynman's whole solution gives for the ellipsoid that best fits its band.", "With so narrow a calculated gap, ε∞ and a light band's mass can be far off, and the polarons' values with them.", "The remaining notes are on the crystal's structure and ground state.", "The crystal's relaxation moved far from the starting structure."]}, "run_times": {"this_property": ["r²SCAN DFPT Γ-point phonons, permittivity and Born charges with their ground state (40 atoms, 32 k-points, further k-points of its own for the field's response): 13 s on one H100 GPU.", "r²SCAN single point with band energies, 2 runs (40 atoms, 3×3×3 k-mesh): 55 s (bands at 56 k-points) and 2.8 min (bands at 196 k-points) on 16 vCPUs (AMD EPYC).", "Together these used 60 vCPU-minutes and 13 s of an H100."]}}